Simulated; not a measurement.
{"material": "amorphous Al₅₅Hf₄₅ oxide", "family": "amorphous high-κ oxides", "design": {"base": "Al", "second": "Hf", "second_percent": 45, "third": null, "third_percent": 0, "fourth": null, "fourth_percent": 0, "nitrogen": 0}, "nominal_atomic_percent": {"Al": 20.18, "Hf": 16.51, "O": 63.3}, "method": "One cell of this glass, which learned potentials quenched from the melt and DFT then relaxed. One cell's values scatter about the glass's. Springs kept the hot anions from pairing. So fast a quench leaves more disorder than a real glass has, and the composition may really crystallise or unmix. VASP then calculated the cells in r²SCAN+rVV10 at one k-point, without spin. A cell counts as relaxed if no force is over 0.15 eV/Å. A learned potential proposes how the ions follow a strain or a field, and directions in which it slides are pinned. That can leave one cell's modulus a fifth too high. The moduli are Voigt's averages, an upper bound. Neighbours are counted within 1.32 times the cation's usual distance to its three nearest anions, and their means are over the cations. The mean bond length averages each kind of bond's median. The formation energy is from the elements' crystals and molecules, whose runs had their own cutoff and k-meshes, with no correction. The electrons' responses are plain r²SCAN's. The spectrum is of independent electrons on a finer mesh, with the empty bands raised by HSE06's shift. Tauc's line is fitted where α is 30,000 to 200,000 per cm, and no gap is given where it ends well below the cells' lowest transitions. The index is at 633 nm, from ε∞ in a finite field, with that spectrum's dispersion.", "check_against_measurements": {"summary": "Against measurements on dense films and bulk glasses of oxides and oxynitrides, this method's mean error, and its root-mean-square error in a change, were: density 1% low and 5% (45 cases); Young's modulus 18% low and 21% (29 cases); index 1% high and 3% (34 cases); dielectric constant κ 3% low and 37% (76 cases); Tauc gap 13% low and 23% (31 cases, and 1 with no value). Over amorphous materials of all sorts, they were 1% high and 2% for 50 bond lengths, and 1% high and 13% for 53 coordination numbers. No formation energy or thermal conductivity was compared.", "properties": {"density": {"bar": "met", "least_change_taken_as_resolved": "12%"}, "Young's modulus": {"bar": "missed, with an error in a change of 21% (23% among films), against a bar of 11% and 64% for predicting no change", "least_change_taken_as_resolved": "26%"}, "refractive index": {"bar": "missed, with an error in a change of 4.1% among films, against a bar of 3.5% and 19% for predicting no change", "least_change_taken_as_resolved": "7%"}, "dielectric constant κ": {"bar": "missed, with an error in a change of 37% (45% among films), against a bar of 15% and 90% for predicting no change", "least_change_taken_as_resolved": "57%"}, "Tauc gap": {"bar": "missed, with an error in a change of 23%, against a bar of 9% and 39% for predicting no change", "least_change_taken_as_resolved": "26%"}, "mean bond length": {"bar": "missed, with an error in a change of 2.7% among films, against a bar of 2% and 22% for predicting no change", "least_change_taken_as_resolved": "4%"}, "mean coordination number": {"bar": "missed, with an error in a change of 13% (15% among films), against a bar of 10% and 69% for predicting no change", "least_change_taken_as_resolved": "17%"}}}, "atoms_in_the_cell": {"Al": 20, "Hf": 16, "O": 62}, "density_g_per_cm3": 6.375, "youngs_modulus_gpa": 126.097, "mean_coordination": 5.222, "mean_bond_length_angstrom": 1.957, "formation_energy_ev_per_atom": -3.449, "static_dielectric_constant": 12.4, "refractive_index": 1.882, "tauc_gap_ev": 5.794, "bulk_modulus_gpa": 118.748, "shear_modulus_gpa": 47.655, "electronic_dielectric_constant": 3.462, "hse06_gap_between_levels_at_gamma_ev": 5.64, "failures": [], "structure_from_the_learned_potential": {"cubic_cell_side_angstrom": 10.471, "positions_angstrom": {"Al": [[10.256, 7.386, 10.327], [0.689, 9.752, 1.485], [3.713, 0.073, 1.144], [6.135, 0.262, 8.061], [7.704, 3.252, 4.098], [10.318, 5.986, 5.931], [5.32, 3.98, 5.453], [4.854, 8.08, 4.56], [7.694, 9.171, 5.647], [9.804, 1.944, 1.257], [10.055, 9.853, 6.93], [2.194, 8.057, 5.702], [6.795, 7.048, 2.079], [8.217, 9.727, 2.595], [0.094, 8.625, 4.153], [5.985, 9.377, 0.447], [7.363, 6.235, 4.841], [3.685, 2.023, 6.956], [7.621, 8.194, 8.604], [0.318, 3.374, 3.737]], "Hf": [[5.179, 4.08, 9.404], [1.921, 2.24, 9.58], [1.852, 5.523, 8.392], [8.425, 4.829, 1.026], [6.726, 2.053, 1.6], [2.366, 0.612, 3.77], [2.759, 5.083, 5.028], [2.791, 9.819, 8.319], [8.432, 5.469, 8.067], [4.668, 6.989, 7.474], [0.561, 2.67, 6.525], [5.511, 0.642, 4.851], [8.78, 2.492, 8.805], [3.384, 7.585, 2.193], [3.658, 3.672, 2.095], [1.2, 5.385, 1.451]], "O": [[3.409, 5.674, 1.512], [4.296, 4.055, 3.977], [9.475, 9.415, 5.274], [7.967, 6.512, 3.249], [2.741, 0.4, 10.108], [1.44, 7.143, 2.303], [1.157, 2.002, 4.597], [1.626, 9.413, 4.562], [5.355, 2.432, 6.225], [1.282, 6.373, 10.065], [6.432, 9.332, 9.222], [3.231, 7.141, 4.279], [4.392, 8.806, 0.836], [6.51, 10.301, 6.39], [10.194, 3.65, 1.991], [4.678, 5.485, 6.068], [9.88, 9.086, 2.622], [8.61, 6.207, 6.055], [7.456, 3.801, 2.475], [3.977, 5.533, 8.807], [10.408, 1.839, 10.015], [5.314, 7.251, 2.983], [7.254, 8.696, 1.453], [1.172, 3.666, 8.328], [2.236, 3.628, 0.531], [0.625, 7.206, 5.01], [2.399, 9.62, 2.052], [9.228, 4.518, 9.643], [0.639, 0.982, 2.013], [0.286, 9.026, 10.452], [1.874, 4.301, 3.181], [7.241, 9.869, 4.03], [6.478, 7.714, 5.394], [3.979, 8.479, 6.186], [6.632, 6.849, 8.016], [2.013, 1.367, 7.608], [9.245, 3.645, 7.205], [8.393, 0.832, 1.834], [9.817, 6.261, 1.191], [3.903, 2.782, 8.721], [6.822, 5.942, 0.709], [3.495, 1.586, 2.266], [8.821, 7.189, 9.332], [9.884, 1.122, 7.306], [0.615, 4.535, 5.283], [2.438, 6.449, 6.676], [2.77, 3.529, 6.28], [0.049, 6.044, 7.659], [3.544, 1.061, 5.311], [7.164, 1.43, 8.738], [8.497, 9.063, 7.396], [3.575, 8.114, 8.736], [1.232, 9.117, 7.15], [6.892, 4.148, 8.489], [4.404, 0.409, 7.814], [9.289, 2.844, 4.5], [5.519, 0.547, 0.895], [5.25, 3.37, 0.836], [4.481, 9.703, 3.805], [8.173, 2.752, 0.384], [6.448, 1.98, 3.689], [6.918, 4.507, 5.03]]}}, "structure_relaxed_by_dft": {"cubic_cell_side_angstrom": 10.455, "positions_angstrom": {"Al": [[10.258, 7.376, 10.294], [0.695, 9.758, 1.461], [3.711, 0.078, 1.145], [6.117, 0.257, 8.053], [7.692, 3.237, 4.097], [10.301, 5.963, 5.928], [5.309, 3.977, 5.451], [4.84, 8.076, 4.557], [7.68, 9.149, 5.629], [9.778, 1.948, 1.247], [10.032, 9.817, 6.888], [2.181, 8.051, 5.709], [6.779, 7.039, 2.071], [8.205, 9.714, 2.588], [0.113, 8.554, 4.093], [5.975, 9.364, 0.437], [7.343, 6.224, 4.836], [3.676, 2.022, 6.96], [7.611, 8.176, 8.583], [0.323, 3.358, 3.73]], "Hf": [[5.181, 4.092, 9.405], [1.91, 2.242, 9.577], [1.862, 5.496, 8.381], [8.42, 4.825, 1.022], [6.713, 2.055, 1.594], [2.368, 0.599, 3.769], [2.75, 5.091, 5.024], [2.766, 9.813, 8.311], [8.422, 5.46, 8.051], [4.656, 6.995, 7.464], [0.553, 2.658, 6.509], [5.5, 0.647, 4.851], [8.752, 2.492, 8.786], [3.375, 7.581, 2.198], [3.648, 3.671, 2.101], [1.195, 5.388, 1.462]], "O": [[3.392, 5.675, 1.514], [4.29, 4.061, 3.976], [9.462, 9.337, 5.234], [7.952, 6.517, 3.246], [2.737, 0.411, 10.103], [1.421, 7.151, 2.341], [1.172, 2.0, 4.588], [1.617, 9.381, 4.542], [5.351, 2.42, 6.213], [1.286, 6.352, 10.051], [6.413, 9.305, 9.195], [3.231, 7.117, 4.277], [4.388, 8.794, 0.845], [6.497, 10.28, 6.385], [10.18, 3.656, 1.986], [4.678, 5.482, 6.068], [9.869, 9.082, 2.586], [8.596, 6.2, 6.044], [7.464, 3.794, 2.475], [3.976, 5.533, 8.788], [10.382, 1.833, 9.992], [5.304, 7.245, 2.981], [7.242, 8.685, 1.447], [1.159, 3.649, 8.317], [2.223, 3.63, 0.538], [0.644, 7.166, 5.007], [2.393, 9.612, 2.045], [9.221, 4.511, 9.625], [0.641, 0.999, 2.001], [0.33, 9.017, 10.403], [1.869, 4.292, 3.183], [7.219, 9.855, 4.02], [6.456, 7.7, 5.391], [3.962, 8.478, 6.173], [6.623, 6.825, 8.009], [2.004, 1.363, 7.602], [9.228, 3.644, 7.185], [8.382, 0.837, 1.829], [9.805, 6.267, 1.183], [3.897, 2.796, 8.717], [6.796, 5.926, 0.703], [3.496, 1.587, 2.269], [8.816, 7.183, 9.314], [9.858, 1.105, 7.268], [0.618, 4.52, 5.276], [2.449, 6.452, 6.685], [2.774, 3.534, 6.285], [0.06, 6.022, 7.65], [3.533, 1.054, 5.32], [7.144, 1.409, 8.755], [8.48, 9.044, 7.37], [3.574, 8.122, 8.735], [1.225, 9.091, 7.123], [6.9, 4.11, 8.49], [4.391, 0.42, 7.821], [9.282, 2.833, 4.498], [5.509, 0.551, 0.885], [5.239, 3.372, 0.848], [4.456, 9.694, 3.793], [8.163, 2.759, 0.384], [6.429, 1.981, 3.675], [6.907, 4.5, 5.022]]}}, "run_times": ["melt and quench on the learned potential PET-MAD-S 1.6 (with VASP's single points, to correct its pressure), 6 runs (98 to 101 atoms): 3,784 to 8,067 s each on 4 vCPUs (AMD EPYC, Intel Xeon).", "r²SCAN+rVV10 relaxation in VASP, 6 runs (98 to 101 atoms): 325 to 1,130 s each on 16 vCPUs (AMD EPYC, Intel Xeon).", "r²SCAN response to a field in VASP, 4 runs (98 to 101 atoms): 1,014 to 2,770 s each on 16 vCPUs (AMD EPYC, Intel Xeon).", "r²SCAN+rVV10 force constants in VASP, 4 runs (98 to 101 atoms): 543 to 718 s each on 16 vCPUs (AMD EPYC, Intel Xeon).", "r²SCAN+rVV10 elastic constants in VASP, 6 runs (98 to 101 atoms): 712 to 1,815 s each on 16 vCPUs (AMD EPYC, Intel Xeon).", "HSE06 levels in VASP, 4 runs (98 to 101 atoms): 159 to 242 s each on 16 vCPUs (AMD EPYC).", "r²SCAN optical spectrum in VASP, 4 runs (98 to 101 atoms): 564 to 756 s each on 16 vCPUs (AMD EPYC)."]}